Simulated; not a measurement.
{"formula": "MoTe2", "space_group": "P6_3/mmc", "property": "a dopant's or impurity's charge states, levels and formation energy", "of": {"defect": "H on Te's site"}, "series": ["Guests on Te's site in MoTe2 (P6_3/mmc)", "H on Te's site in different crystals"], "results": {"r²SCAN+rVV10": {"method": {"name": "r²SCAN+rVV10 supercell at one k-point, searched from several starting structures in PBEsol, corrected for its size, and set against HSE06's band edges, with the energies of the states that are stable or nearly so from a larger supercell of 114 atoms at four k-points", "program": "VASP 6.6.1 for the supercells and the alignment of the band edges, and our DFT code for the host's permittivities, gap in HSE06 and competing phases, with our own scripts for the search, the relaxations and the size correction", "known_error": "As it's run here, 16 levels of single donors were 0.12 eV from measured ones on average, or 39% of their mean depth. It gave no value for 4 more, which may be the harder ones. The tests of the method as it's run here weren't blind: the calculation, and our rules for which values count, were refined after results on those cases had been seen, though nothing was fitted to them. With earlier builds and no larger supercell, a blind test missed our pass mark on 20 donors, whose depths were 0.15 eV from measured ones on average (75% of the mean depth). Formation energies were checked only for 8 interstitial 3d metals in Si, and were 0.43 eV (16%) from measured ones on average, and mostly too low.", "formation_energies": "They are VASP's, all raised by 0.03 eV, which is our DFT code's difference from it on single points at a charge of 0, each with its own elements. That is because VASP's PAW files here are lighter."}, "values": {"host_band_gap_in_HSE06_eV": 1.19, "stable_charges": [1, 0, -1], "transition_levels": [{"charges": "+1/0", "above_valence_band_eV": 0.48, "below_conduction_band_eV": 0.71}, {"charges": "0/-1", "above_valence_band_eV": 0.84, "below_conduction_band_eV": 0.35}], "formation_energy_with_fermi_level_at_valence_band_top_eV": {"+1": 2.05, "0": 2.54, "-1": 3.38}, "formation_energy_with_fermi_level_in_mid_gap_eV": 2.54, "growth_for_these_energies": {"favours_the_defect": "most", "chemical_potentials_from_elements_at_0_K_eV": {"H": -0.71, "Te": -0.35}, "in_equilibrium_with": ["H₂ gas at 1000 K and 1 bar", "solid Mo₃Te₄ from the Materials Project"]}, "unpaired_electrons": {"+1": 0, "0": 1, "-1": null}, "capture_of_a_carrier": {"check_of_the_relaxation_energy": {"method": "r²SCAN+rVV10 in VASP, on its own structures, corrected for each cell's size", "in_the_first_supercell_at_one_k_point_eV": 0.14, "in_114_atoms_with_four_k_points_eV": 0.12}, "charge_before": 1, "captures": "electron", "zero_phonon_line_eV": 0.7, "relaxation_energy_eV": 0.14, "mean_phonon_energy_meV": 16, "huang_rhys_factor": 8.6, "classical_barrier_to_nonradiative_capture_eV": 0.58, "emission_peak_if_radiative_eV": 0.57, "emission_width_at_300_K_eV": 0.2}}, "bader_charges": {"method": "Bader's partition of r²SCAN+rVV10's density in our DFT code, on VASP's structures and spins, in units of e. They are usually much smaller than formal charges.", "by_the_cell's_charge": {"+1": {"guest": -0.47, "atom_that_it_replaces": -0.34, "nearest_neighbours": [{"element": "Mo", "count": 3, "mean_charge": 0.73, "in_the_perfect_crystal": 0.68}]}, "0": {"guest": -0.43, "atom_that_it_replaces": -0.34, "nearest_neighbours": [{"element": "Mo", "count": 2, "mean_charge": 0.75, "in_the_perfect_crystal": 0.68}]}, "−1": {"guest": -0.43, "atom_that_it_replaces": -0.34, "nearest_neighbours": [{"element": "Mo", "count": 2, "mean_charge": 0.72, "in_the_perfect_crystal": 0.68}]}}}, "second_code": {"method": "Our DFT code repeated the stable states in r²SCAN+rVV10 as single points on VASP's structures and spins, with its own PAW files and its own energies of the elements. It then searched each for a lower electronic state, with the spin free and the atoms held. The structures, the band edges, any change in a larger supercell and any hydrogen-like estimate are taken from the first calculation, so those aren't checked.", "levels_above_valence_band": {"(+1/0)": {"VASP_eV": 0.48, "dft_eV": 0.49, "difference_as_percent_of_the_gap": 0.3}, "(0/−1)": {"VASP_eV": 0.84, "dft_eV": 0.84, "difference_as_percent_of_the_gap": -0.3}}, "formation_energy_from_the_elements_in_mid_gap": {"VASP_eV": 2.15, "dft_eV": 2.18, "difference_as_percent": 1.4}, "search_by_charge": {"+1": "It found no state more than 0.05 eV lower.", "0": "It found no state more than 0.05 eV lower.", "−1": "It found no state more than 0.05 eV lower."}}, "g0w0": {"method": "Our DFT code ran G₀W₀ from r²SCAN, without spin–orbit coupling, on the host's own cell, with a k-mesh of 5×5×2, and on the defect's closed shells, with the supercell's 54 sites and one k-point. A closed shell's quasiparticle gives the level with the atoms held, and our own code corrects that for the cell's size, taking its charge as a point. It also adds the change that treating the layers as dielectric slabs makes to r²SCAN+rVV10's level in that cell. VASP's energy of the relaxation that follows is added where an electron leaves, and subtracted where one arrives. A level that takes several electrons at once is the mean of its steps. These levels weren't converged in the cell's size or checked against measurements, and a d or f level can depend strongly on the functional from which G₀W₀ starts.", "host's_gap_eV": 1.09, "levels": {"(+1/0)": {"r²SCAN+rVV10's_level_as_percent_of_HSE06's_gap": 41, "G₀W₀'s_level_above_its_valence_band_eV": 0.43, "as_percent_of_its_gap": 39, "steps": [{"from_charge": 1, "to_charge": 0, "G₀W₀'s_level_with_the_atoms_held_eV": 0.49, "r²SCAN+rVV10's_relaxation_energy_eV": 0.14, "change_in_a_larger_supercell_eV": 0.07}]}}}}, "HSE06": {"method": {"name": "HSE06 supercell at one k-point, with the atoms relaxed from where r²SCAN+rVV10 left them after a search in PBEsol, and corrected for its size, with r²SCAN+rVV10's changes of energy in a larger supercell of 114 atoms at four k-points", "program": "Our DFT code, after the semilocal runs in VASP 6.6.1, with our own scripts for the search, the relaxations and the size correction", "known_error": "As it's run here, 19 levels of single donors were 0.10 eV from measured ones on average, or 32% of their mean depth. It gave no value for 1 more, which may be the harder ones. The tests of the method as it's run here weren't blind: the calculation, and our rules for which values count, were refined after results on those cases had been seen, though nothing was fitted to them. With an earlier build of VASP, no larger supercell and the atoms held, a blind test missed our pass mark on 20 donors, whose depths were 0.13 eV from measured ones on average (59% of the mean depth)."}, "values": {"host_band_gap_eV": 1.21, "stable_charges": [1, 0, -1], "transition_levels": [{"charges": "+1/0", "above_valence_band_eV": 0.28, "below_conduction_band_eV": 0.93}, {"charges": "0/-1", "above_valence_band_eV": 0.66, "below_conduction_band_eV": 0.55}]}}, "DD-RSH-CAM": {"method": {"name": "DD-RSH-CAM supercell at one k-point, with the atoms relaxed from where r²SCAN+rVV10 left them after a search in PBEsol, and corrected for its size, with r²SCAN+rVV10's changes of energy in a larger supercell of 114 atoms at four k-points", "program": "Our DFT code, after the semilocal runs in VASP 6.6.1, with our own scripts for the search, the relaxations and the size correction", "known_error": "As it's run here, 20 levels of single donors were 0.15 eV from measured ones on average, or 50% of their mean depth, and mostly too deep. The tests of the method as it's run here weren't blind: the calculation, and our rules for which values count, were refined after results on those cases had been seen, though nothing was fitted to them. With an earlier build of VASP, no larger supercell and the atoms held, a blind test missed our pass mark on 17 donors, whose depths were 0.19 eV from measured ones on average (79% of the mean depth)."}, "values": {"host_band_gap_eV": 1.14, "stable_charges": [1, 0, -1], "transition_levels": [{"charges": "+1/0", "above_valence_band_eV": 0.25, "below_conduction_band_eV": 0.89}, {"charges": "0/-1", "above_valence_band_eV": 0.62, "below_conduction_band_eV": 0.52}], "capture_of_a_carrier": {"check_of_the_relaxation_energy": {"method": "r²SCAN+rVV10 in VASP, on its own structures, corrected for each cell's size", "in_the_first_supercell_at_one_k_point_eV": 0.09, "in_114_atoms_with_four_k_points_eV": 0.08}, "charge_before": -1, "captures": "hole", "zero_phonon_line_eV": 0.62, "relaxation_energy_eV": 0.12, "mean_phonon_energy_meV": 26, "huang_rhys_factor": 4.6, "classical_barrier_to_nonradiative_capture_eV": 0.52, "emission_peak_if_radiative_eV": 0.5, "emission_width_at_300_K_eV": 0.19}}}}, "formation_energy_from_the_elements_in_mid_gap": {"about": "The guest comes from its element at 0 K, and any atom that it replaces returns to its own, so no compound limits their chemical potentials. The Fermi level is in the middle of HSE06's gap, and each method has its own lowest charge there. The elements have r²SCAN's structures and magnetic orders in each method, but for weak moments and moves worth under 0.05 eV, and any change that r²SCAN found in a larger supercell is added in each. Unless it's noted otherwise, the r²SCAN and rev-vdW-DF2 values are VASP's, shifted by our DFT code's difference from it on single points in r²SCAN. The HSE06 value comes from the same code and supercells as its levels, with no dispersion forces. The rev-vdW-DF2 value comes from single points in VASP on r²SCAN's structures and spins, at each charge within 0.5 eV of the lowest in r²SCAN. HSE06's and rev-vdW-DF2's formation energies haven't been checked against measurements.", "r²SCAN+rVV10": {"program": "VASP, shifted towards our DFT code", "charge": 0, "energy_eV": 2.18}, "HSE06": {"program": "our DFT code", "charge": 0, "energy_eV": 2.11, "by_charge_with_fermi_level_at_valence_band_top_eV": {"+1": 1.83, "0": 2.11, "−1": 2.77}}, "rev-vdW-DF2": {"program": "VASP, shifted towards our DFT code", "charge": 0, "energy_eV": 2.27}, "agreement": {"on_the_sign": "they agree", "spread_eV": 0.16, "spread_as_percent_of_the_mean_size": 7}}, "explaining_quantities": {"about": "These are for the first supercell, and the charges that came out stable, except those whose energy is only an estimate. Each functional relaxes from the last one's structure, and stops once it's predicted to gain under 8 meV more (16 in r²SCAN, after its first step), so distances may be a few hundredths of an Å off its own minimum, or still the last one's. One k-point can split bonds that should be equal, by as much as 6% for a soft centre in a narrow gap, and so a splitting of that size doesn't show a real distortion. A guest's move off its site may be false too. Orbitals are Kohn–Sham ones at the supercell's one k-point, which misses the band edges, and count from that functional's own valence-band top with no correction for the cell's charge, so they aren't transition levels. The nearest atoms needn't all be bonded.", "host_band_edges_on_r²SCAN+rVV10's_structure_with_the_mean_potentials_aligned": {"r²SCAN+rVV10": {"valence_band_top_eV": 0.0, "conduction_band_bottom_eV": 0.86}, "HSE06": {"valence_band_top_eV": -0.25, "conduction_band_bottom_eV": 0.94}}, "host_static_permittivity_in_r²SCAN_principal_values": [8.9, 20.4, 20.4], "r²SCAN+rVV10": {"moments_and_shares": "within VASP's atomic spheres", "nearest_atoms_of_the_replaced_atom_Å": {"Mo": [2.71, 2.72, 2.72]}, "by_charge": {"+1": {"no_atom_moved_in_this_functional": true, "nearest_atoms_Å": {"Mo": [2.06, 2.07, 2.07]}, "guest_off_its_site_Å": 1.0, "largest_move_of_a_host_atom_Å": 0.14, "the_cell's_moment_μB": 0, "highest_filled_orbital": {"eV": -0.19, "percent_on_the_guest": 0}, "lowest_empty_orbital": {"eV": 0.32, "percent_on_the_guest": 0}}, "0": {"no_atom_moved_in_this_functional": true, "nearest_atoms_Å": {"Mo": [1.9, 1.91], "Te": [2.92]}, "guest_off_its_site_Å": 1.09, "largest_move_of_a_host_atom_Å": 0.17, "the_cell's_moment_μB": 1, "moment_on_the_guest_μB": 0.0, "highest_filled_orbital": {"eV": 0.0, "percent_on_the_guest": 0}, "lowest_empty_orbital": {"eV": 0.71, "percent_on_the_guest": 0}}, "-1": {"is_settled": false, "no_atom_moved_in_this_functional": true, "nearest_atoms_Å": {"Mo": [1.95, 1.96, 2.59]}, "guest_off_its_site_Å": 1.06, "largest_move_of_a_host_atom_Å": 0.12, "the_cell's_moment_μB": 2, "moment_on_the_guest_μB": -0.01, "highest_filled_orbital": {"eV": 0.54, "percent_on_the_guest": 0}, "lowest_empty_orbital": {"eV": 1.13, "percent_on_the_guest": 0}}}}, "HSE06": {"moments_and_shares": "Hirshfeld's and Voronoi's, in our DFT code", "nearest_atoms_of_the_replaced_atom_Å": {"Mo": [2.7, 2.71, 2.71]}, "by_charge": {"+1": {"nearest_atoms_Å": {"Mo": [2.09, 2.09, 2.09]}, "guest_off_its_site_Å": 0.91, "largest_move_of_a_host_atom_Å": 0.15, "the_cell's_moment_μB": 0, "highest_filled_orbital": {"eV": -0.2, "percent_on_the_guest": 0}, "lowest_empty_orbital": {"eV": 0.68, "percent_on_the_guest": 7}}, "0": {"nearest_atoms_Å": {"Mo": [1.91, 1.92], "Te": [2.91]}, "guest_off_its_site_Å": 1.06, "largest_move_of_a_host_atom_Å": 0.16, "the_cell's_moment_μB": 1, "moment_on_the_guest_μB": 0.01, "highest_filled_orbital": {"eV": -0.14, "percent_on_the_guest": 2}, "lowest_empty_orbital": {"eV": 1.1, "percent_on_the_guest": 6}}, "-1": {"nearest_atoms_Å": {"Mo": [1.95, 1.95, 2.63]}, "guest_off_its_site_Å": 1.04, "largest_move_of_a_host_atom_Å": 0.12, "the_cell's_moment_μB": 2, "moment_on_the_guest_μB": 0.02, "highest_filled_orbital": {"eV": 0.34, "percent_on_the_guest": 6}, "lowest_empty_orbital": {"eV": 1.5, "percent_on_the_guest": 1}}}}, "DD-RSH-CAM": {"moments_and_shares": "Hirshfeld's and Voronoi's, in our DFT code", "nearest_atoms_of_the_replaced_atom_Å": {"Mo": [2.7, 2.71, 2.71]}, "by_charge": {"+1": {"nearest_atoms_Å": {"Mo": [2.08, 2.08, 2.08]}, "guest_off_its_site_Å": 0.94, "largest_move_of_a_host_atom_Å": 0.15, "the_cell's_moment_μB": 0, "highest_filled_orbital": {"eV": -0.18, "percent_on_the_guest": 0}, "lowest_empty_orbital": {"eV": 0.66, "percent_on_the_guest": 7}}, "0": {"nearest_atoms_Å": {"Mo": [1.89, 1.9], "Te": [2.9]}, "guest_off_its_site_Å": 1.08, "largest_move_of_a_host_atom_Å": 0.17, "the_cell's_moment_μB": 1, "moment_on_the_guest_μB": 0.01, "highest_filled_orbital": {"eV": -0.11, "percent_on_the_guest": 2}, "lowest_empty_orbital": {"eV": 1.08, "percent_on_the_guest": 6}}, "-1": {"nearest_atoms_Å": {"Mo": [1.94, 1.94, 2.62]}, "guest_off_its_site_Å": 1.07, "largest_move_of_a_host_atom_Å": 0.13, "the_cell's_moment_μB": 2, "moment_on_the_guest_μB": 0.02, "highest_filled_orbital": {"eV": 0.3, "percent_on_the_guest": 6}, "lowest_empty_orbital": {"eV": 1.43, "percent_on_the_guest": 2}}}}}, "structure": {"host": {"relaxed_in": "r²SCAN+rVV10", "relaxed_by": "our DFT code", "cell": {"a": 3.542, "c": 14.181}, "sites": [["Mo", "2c", "1/3", "2/3", 0.25], ["Te", "4f", "1/3", "2/3", 0.6235]], "starting_structure": "a measured one from the Crystallography Open Database"}, "defect_in_r²SCAN+rVV10": {"supercell_vectors_Å": [[10.627, 0.0, 0.0], [5.313, 9.203, 0.0], [0.0, 0.0, 14.181]], "the_16_nearest_atoms_from_the_guest_by_charge_Å": {"+1": [["Mo", 1.64, -0.96, 0.8], ["Mo", -1.65, -0.96, 0.8], ["Mo", -0.01, 1.91, 0.8], ["Te", -0.02, -0.01, 2.73], ["Te", 3.45, -0.01, -1.02], ["Te", 1.71, 3.0, -1.02], ["Te", 1.73, -3.0, -1.03], ["Te", -3.47, 0.0, -1.01], ["Te", -1.73, 3.0, -1.04], ["Te", -1.74, -3.01, -1.02], ["Mo", 3.49, 2.03, 0.78], ["Mo", 0.01, -4.04, 0.77], ["Mo", -3.5, 2.04, 0.76], ["Te", 3.5, -0.03, 2.55], ["Te", 1.72, 3.06, 2.55], ["Te", -3.53, -0.03, 2.53]], "0": [["Mo", 1.6, -0.37, 0.95], ["Mo", -1.62, -0.35, 0.95], ["Te", -0.02, 0.74, 2.82], ["Mo", -0.03, 2.79, 1.04], ["Te", 1.7, -2.36, -0.89], ["Te", -1.75, -2.36, -0.87], ["Mo", -0.01, -3.37, 0.95], ["Te", 3.41, 0.67, -0.83], ["Te", -3.45, 0.68, -0.82], ["Te", 1.75, -2.36, 2.75], ["Te", -1.79, -2.36, 2.74], ["Te", 1.7, 3.72, -0.84], ["Te", -1.74, 3.73, -0.85], ["Te", 3.47, 0.67, 2.69], ["Te", -3.52, 0.67, 2.69], ["Mo", 3.49, 2.74, 0.93]], "-1, not settled": [["Mo", -1.66, -0.55, 0.86], ["Mo", 1.66, -0.58, 0.85], ["Mo", 0.0, 2.44, 0.88], ["Te", 0.0, 0.45, 2.73], ["Te", -1.73, -2.58, -0.97], ["Te", 1.73, -2.59, -0.99], ["Te", 3.45, 0.42, -0.96], ["Te", -3.46, 0.42, -0.96], ["Mo", 0.01, -3.66, 0.81], ["Te", 1.72, 3.45, -0.97], ["Te", -1.73, 3.45, -0.97], ["Te", -1.77, -2.63, 2.59], ["Te", 1.77, -2.63, 2.6], ["Te", 3.52, 0.42, 2.58], ["Mo", -3.53, 2.48, 0.8], ["Mo", 3.53, 2.48, 0.8]]}}}, "notes": {"on all the methods": ["Charges from +1 to −1 were calculated, in a supercell of 54 atoms whose images lie 10.6 Å apart. There, at one mean-value k-point, away from Γ, VASP relaxed 46 defect structures with PBEsol, and then, with r²SCAN+rVV10, the best at each charge that the defect held. A relaxation stops, often at its first step in the second functional, once it is predicted to gain under 4 meV more in the first or 8 meV in the second (16 after its first step), and that gain is counted. One that runs out of steps may have up to 50 meV left. The size correction (after Kumagai and Oba) uses a static permittivity of 9 to 20 by axis. That correction takes the crystal as uniform, and served for the search's comparisons of sites, structures and spins in PBEsol and r²SCAN+rVV10, and for relaxation energies. For the formation energies and levels it was then replaced, in each functional and supercell, by a like correction for a Gaussian charge in a stack of dielectric slabs, one for each layer, with 0.5 Å of vacuum between them and the same overall permittivities. That includes a dipole across the nearest gap between layers, whose size was matched to the far atoms' potentials. None of the tests against measurements used the slabs. Of the structures in PBEsol, 28 began from random distortions, at charges of +1, 0 and −1. Where PBEsol left other forms near the best there, the lowest few were relaxed in r²SCAN+rVV10 too. Last, five in PBEsol began from the best structure of a nearby charge. That stage found no clearly lower state that is counted.", "Only the nearest neighbours are listed, so longer bonds may be left out.", "Every value leaves out spin–orbit coupling, which in r²SCAN+rVV10 hardly changes the host's gap.", "The host was relaxed with its symmetry kept. On a coarser k-mesh that both codes took, VASP's gap with the supercell's PAW files differs from our DFT code's in HSE06 by −0.004 eV (−0.3%), and in DD-RSH-CAM by +0.008 eV (+0.7%).", "DD-RSH-CAM's share of exact exchange comes from the electronic permittivity in r²SCAN, and wasn't made self-consistent. Fitted to the screening in the random-phase approximation on r²SCAN's bands, its inverse range is 1.32 Å⁻¹.", "The search can still miss a lower structure. In 91 settled defects of a random sample, twelve further random starting structures at each charge that they held lowered the least energy at some Fermi level by over 0.1 eV in 11, in r²SCAN's first supercell. The median of those falls was 0.4 eV (17% of the gap), and the largest 1.9 eV. Counting unstable charges too, 27 of 424 states fell by over 0.1 eV. This record's values include no such further random structures.", "To scale any error here, 0.1 eV is 8.4% of this crystal's gap in HSE06. The tests and other runs of ours that the methods' notes cite mostly used earlier builds of the programs."], "on r²SCAN+rVV10": ["Aligned by the mean electrostatic potential, HSE06's valence-band top lies 0.25 eV below r²SCAN+rVV10's, and its conduction-band bottom 0.08 eV above r²SCAN+rVV10's, whose gap is 0.86 eV with the supercell's settings. Unless it is said below, a deep level stays put while those edges move, so its depth changes by that edge's shift.", "With r²SCAN+rVV10, VASP also relaxed the states that are stable or nearly so in a larger supercell, of 114 atoms whose images lie 15.4 Å apart, and corrected them likewise. That changed their energies by −0.11 eV at +1, −0.03 eV at 0 and −0.06 eV at −1. In that cell they and the perfect crystal were last relaxed with four k-points in place of one, which by itself changed their energies by up to 0.01 eV. The results include those changes, while the structures and the relaxation that follows a capture are the first cell's. Any other charge takes the change of the nearest one that was repeated. Counting from the valence-band top, the first cell alone gave (+1/0) at 0.41 eV; (0/−1) at 0.87 eV.", "At a charge of +1, it has 3 Mo at 2.07 Å, where Te had 3 Mo at 2.72 Å, and lies 1.0 Å off the site. At a charge of 0, with one unpaired electron and 79% of the atoms' spin on one Mo, it has 2 Mo at 1.90 Å, where Te had 3 Mo at 2.72 Å (of which 1 Mo is now 2.98 Å away), and lies 1.1 Å off the site. At a charge of −1, with two unpaired electrons and 80% of the atoms' spin on three Mo, it has 3 Mo at 1.95 to 2.59 Å, where Te had 3 Mo at 2.72 Å, and lies 1.1 Å off the site.", "At a charge of +1 the defect can capture an electron from the conduction-band bottom, which frees 0.70 eV. The atoms then move, by 3.7 amu^½ Å in mass-weighted distance, and give 0.14 eV to phonons, so the emission peaks at 0.57 eV. By the forces that set off that motion, the phonons' mean energy is 16 meV, and so the Huang–Rhys factor is 8.6. That makes the band 0.11 eV wide at half its height in the cold, and 0.20 eV at 300 K. The two states' parabolas cross 0.58 eV up, which is the classical barrier to capture without light. Any error in HSE06's gap passes into these energies. Stiff modes rule the phonons' mean energy, so the Huang–Rhys factor is a lower bound. In our tests of an earlier version of this method in GaN, emission peaks were 0.15 to 0.9 eV too low, or 4 to 26% of its gap.", "Each layer's mean position in its plane was held, since in a supercell one defect can make whole layers slide, as it couldn't in a large crystal. The spin isn't settled, since in the first supercell, with no unpaired electrons the charge of −1 lies only about 0.15 eV higher than with two.", "H₂ is taken as no richer than at 1000 K and 1 bar, and all else is at 0 K.", "The chemical potentials rest on energies at 0 K in r²SCAN+rVV10, by our DFT code, of the elements, the host and any competing phases, each relaxed within its symmetry and searched for lower magnetic states in small cells. Those phases were picked from lists of known and predicted crystals by earlier calculations and learned potentials' estimates, so one may have been missed. Unmeasured cells that seem to be only the host with a little of the guest weren't counted."], "on HSE06": ["Our DFT code then relaxed the perfect cell and four of the defect's structures in HSE06, on the same lattice but without dispersion forces. The perfect cell's atoms moved by up to 0.02 Å, which gained 0.14 eV, and the defect's structures were given the same moves beforehand. The valence-band top and the gap of 1.21 eV are HSE06's by our DFT code for the crystal's own cell, whose atoms were relaxed likewise, but on a k-mesh and with its symmetry kept. That widened the gap by 0.02 eV.", "At each structure's end our DFT code searched for a lower electronic state, with the net spin free. The atoms were held in that search, so it can miss a state that is lower only once they have moved. For the states that count it found none more than 0.03 eV lower.", "With r²SCAN+rVV10, VASP also relaxed the states that are stable or nearly so in a larger supercell, of 114 atoms whose images lie 15.4 Å apart, and corrected them likewise. That changed their energies by −0.11 eV at +1, −0.03 eV at 0 and −0.06 eV at −1. In that cell they and the perfect crystal were last relaxed with four k-points in place of one, which by itself changed their energies by up to 0.01 eV. HSE06 wasn't run in that cell, and its energies at those charges are given the same changes. Any other charge takes the change of the nearest one that was repeated.", "As the Fermi level rises through the gap, the defect's charge goes from +1 to 0, then −1. (+1/0) lies 0.28 eV above the valence-band top and 0.93 eV below the conduction-band bottom. (0/−1) lies 0.66 eV above the valence-band top and 0.55 eV below the conduction-band bottom.", "Counting from the valence-band top, the study from r²SCAN+rVV10's energies, in HSE06's gap of 1.19 eV on r²SCAN's structure, has (+1/0) at 0.48 eV; (0/−1) at 0.84 eV.", "At a charge of +1, it has 3 Mo at 2.09 Å, where Te had 3 Mo at 2.71 Å, and lies 0.9 Å off the site. At a charge of 0, with one unpaired electron and 70% of the atoms' spin on one Mo, it has 2 Mo at 1.91 Å, where Te had 3 Mo at 2.71 Å (of which 1 Mo is now 2.98 Å away), and lies 1.1 Å off the site. At a charge of −1, with two unpaired electrons and 72% of the atoms' spin on three Mo, it has 3 Mo at 1.95 to 2.63 Å, where Te had 3 Mo at 2.71 Å, and lies 1.0 Å off the site.", "The defect's own relaxation in HSE06 gained 0.01 eV at +1, 0.01 eV at 0 and 0.01 eV at −1.", "At a charge of −1 the defect can capture a hole from the valence-band top, which frees 0.66 eV. The atoms then move, by 2.3 amu^½ Å in mass-weighted distance, and give 0.12 eV to phonons, so the emission peaks at 0.54 eV. By the forces that set off that motion, the phonons' mean energy is 25 meV, and so the Huang–Rhys factor is 4.9. That makes the band 0.13 eV wide at half its height in the cold, and 0.19 eV at 300 K. The two states' parabolas cross 0.59 eV up, which is the classical barrier to capture without light. Any error in HSE06's gap passes into these energies. Stiff modes rule the phonons' mean energy, so the Huang–Rhys factor is a lower bound. This hybrid's light, as it's calculated here, wasn't checked against measurement.", "Each layer's mean position in its plane was held, since in a supercell one defect can make whole layers slide, as it couldn't in a large crystal."], "on DD-RSH-CAM": ["Our DFT code then relaxed the perfect cell and four of the defect's structures in DD-RSH-CAM, on the same lattice but without dispersion forces. The perfect cell's atoms moved by up to 0.02 Å, which gained 0.09 eV, and the defect's structures were given the same moves beforehand. The valence-band top and the gap of 1.14 eV are DD-RSH-CAM's by our DFT code for the crystal's own cell, whose atoms were relaxed likewise, but on a k-mesh and with its symmetry kept. That widened the gap by 0.01 eV. DD-RSH-CAM's share of exact exchange falls from 100% at short range to 6% at long range, which is the inverse of the crystal's electronic permittivity, and is half way between at 0.4 Å. Where a band edge is made of d levels whose shell isn't full, DD-RSH-CAM's gap can be far too wide: by 1 to 3 eV in the monoxides from MnO to NiO (Liu et al., 2020, J. Phys.: Condens. Matter 32, 015502). In our tests it is 0.7 eV too wide in TiO₂, whose shell is empty, and in LiCoO₂, whose cobalt has no moment, it is 6.5 eV where HSE06 gives 4.2.", "At each structure's end our DFT code searched for a lower electronic state, with the net spin free. The atoms were held in that search, so it can miss a state that is lower only once they have moved. For the states that count it found none more than 0.03 eV lower.", "With r²SCAN+rVV10, VASP also relaxed the states that are stable or nearly so in a larger supercell, of 114 atoms whose images lie 15.4 Å apart, and corrected them likewise. That changed their energies by −0.11 eV at +1, −0.03 eV at 0 and −0.06 eV at −1. In that cell they and the perfect crystal were last relaxed with four k-points in place of one, which by itself changed their energies by up to 0.01 eV. DD-RSH-CAM wasn't run in that cell, and its energies at those charges are given the same changes. Any other charge takes the change of the nearest one that was repeated.", "As the Fermi level rises through the gap, the defect's charge goes from +1 to 0, then −1. (+1/0) lies 0.25 eV above the valence-band top and 0.89 eV below the conduction-band bottom. (0/−1) lies 0.62 eV above the valence-band top and 0.52 eV below the conduction-band bottom.", "Counting from the valence-band top, the study from r²SCAN+rVV10's energies, in HSE06's gap of 1.2 eV, has (+1/0) at 0.48 eV; (0/−1) at 0.84 eV. That puts (+1/0) 0.70 eV and (0/−1) 0.34 eV below HSE06's conduction-band bottom.", "At a charge of +1, it has 3 Mo at 2.08 Å, where Te had 3 Mo at 2.71 Å, and lies 0.9 Å off the site. At a charge of 0, with one unpaired electron and 62% of the atoms' spin on one Mo, it has 2 Mo at 1.90 Å, where Te had 3 Mo at 2.71 Å (of which 1 Mo is now 2.99 Å away), and lies 1.1 Å off the site. At a charge of −1, with two unpaired electrons and 69% of the atoms' spin on three Mo, it has 3 Mo at 1.94 to 2.62 Å, where Te had 3 Mo at 2.71 Å, and lies 1.1 Å off the site.", "The defect's own relaxation in DD-RSH-CAM gained 0.00 eV at +1, 0.01 eV at 0 and 0.01 eV at −1.", "At a charge of −1 the defect can capture a hole from the valence-band top, which frees 0.62 eV. The atoms then move, by 2.4 amu^½ Å in mass-weighted distance, and give 0.12 eV to phonons, so the emission peaks at 0.50 eV. By the forces that set off that motion, the phonons' mean energy is 26 meV, and so the Huang–Rhys factor is 4.6. That makes the band 0.13 eV wide at half its height in the cold, and 0.19 eV at 300 K. The two states' parabolas cross 0.52 eV up, which is the classical barrier to capture without light. Any error in DD-RSH-CAM's gap passes into these energies. Stiff modes rule the phonons' mean energy, so the Huang–Rhys factor is a lower bound. This hybrid's light, as it's calculated here, wasn't checked against measurement.", "Each layer's mean position in its plane was held, since in a supercell one defect can make whole layers slide, as it couldn't in a large crystal."]}, "run_times": ["HSE06 single point, with a search for lower states, in our DFT code, 2 runs (54 atoms): 1,629 to 2,229 s each on 8 vCPUs (AMD EPYC, Intel Xeon).", "HSE06 relaxation, with a search for lower states, in our DFT code, 5 runs (54 atoms): 1,335 to 7,064 s each on 8 vCPUs (AMD EPYC, Intel Xeon).", "HSE06 band edges of the host in our DFT code, 2 runs (6 atoms): 17 to 36 s each on 16 vCPUs (Intel Xeon).", "HSE06 relaxation of the host's own cell in our DFT code (6 atoms): 12 s on 8 vCPUs (AMD EPYC).", "DD-RSH-CAM single point, with a search for lower states, in our DFT code, 2 runs (54 atoms): 1,794 to 2,238 s each on 8 vCPUs (AMD EPYC, Intel Xeon).", "DD-RSH-CAM relaxation, with a search for lower states, in our DFT code, 5 runs (54 atoms): 1,119 to 7,016 s each on 8 vCPUs (AMD EPYC, Intel Xeon).", "DD-RSH-CAM band edges of the host in our DFT code, 2 runs (6 atoms): 22 to 31 s each on 16 vCPUs (Intel Xeon).", "DD-RSH-CAM relaxation of the host's own cell in our DFT code (6 atoms): 12 s on 8 vCPUs (AMD EPYC).", "HSE06 single point of a reference in our DFT code, 2 runs (2 to 3 atoms): 5 to 46 s each on 8 vCPUs (AMD EPYC).", "r²SCAN+rVV10 single point, with a search for lower states, in our DFT code, 4 runs (54 atoms): 150 to 663 s each on 8 vCPUs (AMD EPYC, Intel Xeon).", "r²SCAN+rVV10 single point of a reference in our DFT code, 2 runs (2 to 3 atoms): 4 to 7 s each on 8 vCPUs (AMD EPYC).", "G₀W₀ of the host in our DFT code (6 atoms): 17 s on 16 vCPUs (AMD EPYC).", "G₀W₀ of a doped supercell in our DFT code (54 atoms): 98 s on 16 vCPUs (AMD EPYC)."]}